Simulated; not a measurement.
{"formula": "GeSiSe3", "space_group": "C2/m", "property": "point defect", "of": {"defect": "Se vacancy", "site": ["Se", "4i", 0.312, 0, 0.1205]}, "method": {"name": "HSE06 supercell at one k-point, with the atoms held where r²SCAN+rVV10 left them after a search in PBEsol, and corrected for its size", "program": "VASP 6.6.1, with our DFT code for the band gap and the permittivities, and pydefect 0.10.1 for the correction", "known_error": "Seven anion vacancies' levels were 0.5 eV from measured ones on average."}, "notes": ["Only the nearest neighbours are listed, so longer bonds may be left out."], "caution": "Some of these results are doubtful; see the notes after them.", "values": {"host_band_gap_eV": 1.54, "stable_charges": [0], "further_charges_may_be_stable": true, "transition_levels": []}, "structure": {"cell": {"a": 11.943, "b": 3.627, "c": 11.646, "beta": 91.08}, "sites": [["Ge", "4i", 0.101, 0, 0.1245], ["Si", "4i", 0.3911, 0, 0.296], ["Se", "4i", 0.1478, 0, 0.5868], ["Se", "4i", 0.312, 0, 0.1205], ["Se", "4i", 0.4155, 0, 0.7193]], "relaxed_in": "r²SCAN+rVV10", "starting_structure": "a calculated one from the Alexandria database"}, "ground_state": {"method": "r²SCAN+rVV10", "program": "our DFT code", "energy_above_hull_meV_per_atom": 63, "magnetic_order": "none"}, "notes_on_the_results": {"notes": ["From another starting structure this defect rearranged the whole cell, so a lower form exists, its energies are upper limits, and its levels may be wrong.", "Charges from +2 to 0 were calculated, in a supercell of 50 atoms whose images lie 10.9 Å apart. There, at one mean-value k-point, away from Γ, VASP relaxed nine defect structures with PBEsol, and then, with r²SCAN+rVV10, the best at each charge that the defect held. A relaxation stops, often at its first step in the second functional, once it is predicted to gain under 4 meV more in the first or 8 meV in the second, and that gain is counted. One that runs out of steps may have up to 50 meV left. The size correction (after Kumagai and Oba) uses a static permittivity of 7.3 to 11.8 by axis. Of two sites it is on the one that is lowest at a charge of +2, by 0.72 eV in PBEsol. Its other charges were started only there, and on another site its levels may differ.", "VASP then ran HSE06 on two of the defect's structures and on the perfect cell, with the atoms held. Those are the states that were stable in r²SCAN or might become so, and the hybrid hasn't tested any other charge. The valence-band top is the perfect cell's highest level, moved by r²SCAN's step from its k-point to the true top, and the gap of 1.5 eV is HSE06's by our DFT code.", "The defect is neutral at every Fermi level, with no level found in the gap. No positive state was found to be stable in the gap (though the crossing (+1/0) lies only 0.22 eV inside the valence band). No negative state was found to be stable in the gap.", "Counting from the valence-band top, the study from r²SCAN+rVV10's energies, in the same gap, has no level in the gap.", "At a charge of 0, one Ge atom nearby moves 1.0 Å towards the site, and then has 2 Se at 2.61 Å and 1 Si at 2.62 Å.", "At a charge of +1 at least one starting structure didn't settle, or rearranged the whole cell, and is left out. It didn't settle on every site, so a lower one may have been missed. No run was made at a negative charge, since the search stops where PBEsol shows no level of the defect's own for more electrons, so such a state isn't ruled out.", "The remaining notes are on the crystal's structure and ground state.", "At its size, the gap in r²SCAN+rVV10 is typically 20 to 40% too narrow, by our tests, and can be under half the real one."]}, "run_times": {"this_property": ["Our DFT code, r²SCAN single point, 2 runs (10 atoms): 9 s (48 k-points) and 18 s (160 k-points) on 4 vCPUs (Intel Xeon 6975P-C).", "Our DFT code, r²SCAN single point with band energies, 3 runs (10 atoms, 48 k-points): from 9 s (bands at 10 k-points) to 17 s (bands at 31 k-points) on 4 vCPUs (Intel Xeon), summing to 42 s.", "Our DFT code, HSE06 single point with band energies (10 atoms, 96 k-points, bands at 2 k-points): 35 min on 16 vCPUs (AMD EPYC).", "Our DFT code, r²SCAN single point with band energies (10 atoms, 96 k-points, bands at 4 k-points): 15 s on 4 vCPUs (AMD EPYC).", "Our DFT code, r²SCAN DFPT Γ-point phonons, permittivity and Born charges with their ground state (10 atoms, 96 k-points, 324-point k-mesh for the density and further k-points of its own for the field's response): 1.9 min on 16 vCPUs (AMD EPYC).", "pydefect, finite-size charge corrections, 9 runs: 2 to 3 s each on 4 vCPUs, summing to 21 s.", "Its runs, timed or not, include those on the perfect crystal, and the semilocal search for the defect's structures."]}}